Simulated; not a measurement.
{"formula": "C12H11CdN5O6", "space_group": "P-1", "property": "band gap", "method": {"name": "HSE06, without phonons or spin–orbit coupling, but for the values that name the coupling", "program": "dft", "known_error": "In our tests on crystals of molecules or rare-gas atoms, HSE06's gap was 2 to 4.6 eV narrower than our G₀W₀'s and 3.8 narrower than one measured band gap, though 0.3 above one edge of absorption."}, "notes": ["The nitrate ion also absorbs light near 4.1 eV, by an excitation within the ion, which a band gap leaves out (in water at 303 nm: Holliman et al., 2017, Sci. Rep. 7, 11105).", "Coordinates of k are in the reciprocal axes of the conventional cell."], "structure": {"cell": {"a": 7.63, "b": 8.079, "c": 12.829, "alpha": 79.28, "beta": 77.9, "gamma": 68.95}, "sites": [["Cd", "2i", 0.1585, 0.1846, 0.2418], ["C", "2i", 0.0761, 0.4114, 0.7943], ["C", "2i", 0.1734, 0.6502, 0.4309], ["C", "2i", 0.1766, 0.7936, 0.3531], ["C", "2i", 0.1864, 0.2356, 0.7825], ["C", "2i", 0.1861, 0.5091, 0.6204], ["C", "2i", 0.1906, 0.659, 0.5356], ["C", "2i", 0.2164, 0.8113, 0.5568], ["C", "2i", 0.2217, 0.9469, 0.4739], ["C", "2i", 0.2982, 0.1965, 0.6839], ["C", "2i", 0.2975, 0.3349, 0.6016], ["C", "2i", 0.4351, 0.3149, 0.9473], ["C", "2i", 0.4612, 0.8492, 0.0975], ["O", "2i", 0.0222, 0.2803, 0.07], ["O", "2i", 0.0756, 0.9029, 0.8056], ["O", "2i", 0.1811, 0.8322, 0.9583], ["O", "2i", 0.3462, 0.3778, 0.1835], ["O", "2i", 0.3726, 0.2377, 0.3441], ["O", "2i", 0.4721, 0.5774, 0.7226], ["N", "2i", 0.0803, 0.818, 0.8999], ["N", "2i", 0.0752, 0.5464, 0.7153], ["N", "2i", 0.1991, 0.9402, 0.3742], ["N", "2i", 0.3802, 0.9809, 0.1343], ["N", "2i", 0.4187, 0.3474, 0.2682], ["H", "2i", 0.0146, 0.5544, 0.1304], ["H", "2i", 0.1584, 0.7931, 0.2716], ["H", "2i", 0.1545, 0.534, 0.4106], ["H", "2i", 0.1822, 0.132, 0.8489], ["H", "2i", 0.2351, 0.8221, 0.6363], ["H", "2i", 0.2422, 0.0669, 0.4872], ["H", "2i", 0.2907, 0.3168, 0.9807], ["H", "2i", 0.3835, 0.3108, 0.5236], ["H", "2i", 0.386, 0.06, 0.672], ["H", "2i", 0.432, 0.4265, 0.884], ["H", "2i", 0.5054, 0.3235, 0.0108]], "relaxed_in": "r²SCAN+rVV10", "starting_structure": "a measured one from the Crystallography Open Database"}, "values": {"band_gap_eV": 4.47, "gap_type": "direct", "valence_top_at": "zone-boundary point k = (0.5, 0.5, 0)", "conduction_bottom_at": "zone-boundary point k = (0.5, 0.5, 0)", "least_direct_gap_eV": 4.47, "band_gap_with_spin_orbit_eV": 4.47}, "ground_state": {"method": "r²SCAN+rVV10", "program": "dft", "energy_above_hull_meV_per_atom": 439, "band_gap_eV": 3.15, "magnetic_order": "none"}, "notes_on_the_results": {"notes": ["The valence bands are as high at the zone-boundary point k = (0.5, 0.5, 0.5), to within 0.01 eV.", "The conduction bands are as low at a point near k = (0.53, 0.29, −0.01), to within 0.01 eV.", "Spin–orbit coupling doesn't change the gap in r²SCAN on this structure, and so is taken not to change HSE06's."]}, "run_times": {"this_property": ["HSE06 single point with band energies (70 atoms, 12 k-points, bands at 8 k-points): 68 s on 32 vCPUs (Intel Xeon).", "r²SCAN single point, 2 runs (70 atoms): 16 s (60 k-points) and 19 s (18 k-points) on 16 vCPUs.", "r²SCAN single point with band energies, 2 runs (70 atoms, 18 k-points): 47 s (bands at 52 k-points) and 48 s (bands at 96 k-points) on 16 vCPUs (Intel Xeon).", "r²SCAN+SOC single point with band energies (70 atoms, 18 k-points, with a search for the band edges over many further k-points): 44 s on 16 vCPUs (Intel Xeon).", "Together these used 83 vCPU-minutes.", "Of these, the runs added for a study of the band edges with spin–orbit coupling (methods run: r²SCAN, r²SCAN+SOC) used 46 vCPU-minutes.", "A calculation may also rest on runs that weren't added for it."]}}